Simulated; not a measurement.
{"formula": "Mg2GeO4", "space_group": "Pnma", "property": "point defect", "of": {"defect": "Mg on Ge's site"}, "method": {"name": "HSE06 supercell at one k-point, with the atoms held where r²SCAN left them after a search in PBEsol, and corrected for its size", "program": "VASP 6.6.1, with our DFT code for the band gap and the permittivities, and pydefect 0.10.1 for the correction", "known_error": "This sort of defect wasn't checked systematically, but donors' levels deeper than 0.1 eV were 0.3 eV from measured ones on average, and anion vacancies' 0.5 eV; it binds localised holes less deeply than our study in r²SCAN, by up to 2 eV in the widest gaps."}, "notes": ["Charges from +4 to −2 were calculated, in a supercell of 112 atoms whose images lie 11.5 Å apart. There, at one mean-value k-point, away from Γ, VASP relaxed 25 defect structures with PBEsol, and then, with r²SCAN, the best at each charge that the defect held. A relaxation stops, often at its first step in the second functional, once it is predicted to gain under 4 meV more in the first or 8 meV in the second, and that gain is counted. One that runs out of steps may have up to 50 meV left. The size correction (after Kumagai and Oba) uses a static permittivity of 7.4 to 7.7 by axis.", "Each charge's spin was chosen in PBEsol, at a k-point that splits degenerate levels, so a higher one may be the true one. Only the nearest neighbours are listed, so longer bonds may be left out.", "The remaining notes are on the crystal's structure and ground state.", "A real form can lie above another if it is made at high pressure or temperature. DFT can also misrank two forms, as r²SCAN puts rutile above anatase, and hcp Co above bcc.", "The gap in r²SCAN is typically 20 to 30% too narrow, by our tests."], "caution": "Some of these results are doubtful; see the notes after them.", "structure": {"cell": {"a": 10.292, "b": 6.023, "c": 4.913}, "sites": [["Mg", "4a", 0, 0, 0], ["Mg", "4c", 0.2243, 0.25, 0.4928], ["Ge", "4c", 0.4053, 0.25, 0.9356], ["O", "4c", 0.06, 0.25, 0.7292], ["O", "4c", 0.4082, 0.25, 0.2883], ["O", "8d", 0.1647, 0.521, 0.2661]], "relaxed_in": "r²SCAN", "starting_structure": "a calculated one from the Materials Project"}, "values": {"host_band_gap_eV": 5.47, "stable_charges": null, "transition_levels": [{"charges": "+1/0", "above_valence_band_eV": null, "below_conduction_band_eV": null}, {"charges": "0/-1", "above_valence_band_eV": null, "below_conduction_band_eV": null}, {"charges": "-1/-2", "above_valence_band_eV": 2.46, "below_conduction_band_eV": 3.01}]}, "ground_state": {"method": "r²SCAN", "program": "our DFT code", "energy_above_hull_meV_per_atom": 18, "magnetic_order": "none"}, "notes_on_the_results": {"notes": ["VASP then ran HSE06 on four of the defect's structures and on the perfect cell, with the atoms held. Those are the states that were stable in r²SCAN or might become so, and the hybrid hasn't tested any other charge. The valence-band top is the perfect cell's highest level, moved by r²SCAN's step from its k-point to the true top, and the gap of 5.5 eV is HSE06's by our DFT code.", "The study in r²SCAN has these doubts. At a charge of +1, but for the move of the valence-band top to HSE06's, holes are bound hardly more deeply than in the perfect crystal, if at all, and may lie on the host. So that charge isn't counted. At a charge of 0 the second hole comes out 2.06 eV less deep than the first, but from plain r²SCAN, which tends to spread such carriers. So that charge may well lie lower, and its energy and levels aren't settled. By this method a hole also traps itself in the perfect crystal, by 0.74 eV, so no more than the rest of its depth binds it to the defect. Whether a charge more positive than 0 is stable isn't known, since that turns on an energy that this method can't give. The hybrid ran only on its structures, so a level beside a charge of +1 and 0 isn't settled here either.", "As the Fermi level rises through the gap, the defect's charge seems to go from +1 to 0, then −1, then −2. (+1/0) isn't settled, and came out 0.98 eV above the valence-band top and 4.49 eV below the conduction-band bottom. (0/−1) isn't settled, and came out 1.56 eV above the valence-band top and 3.91 eV below the conduction-band bottom. (−1/−2) lies 2.46 eV above the valence-band top and 3.01 eV below the conduction-band bottom.", "Counting from the valence-band top, the study from r²SCAN's energies, in the same gap, has (+1/0) at 1.15 eV; (0/−1) unsettled at 1.15 eV; (−1/−2) at 3.21 eV. That study's energy at a charge of −1 isn't plain r²SCAN's, whose self-interaction tends to spread a carrier. The trapped hole's energy is taken from its orbital, as calculated in the same structure without that carrier. Not all of that study's levels are settled.", "At a charge of −2, it has 4 O at 1.87 to 1.96 Å, where Ge had 4 O at 1.73 to 1.79 Å. At a charge of −1, with one unpaired electron and 69% of the atoms' spin on one O, it has 4 O at 1.83 to 1.99 Å, where Ge had 4 O at 1.73 to 1.79 Å. At a charge of 0, with two unpaired electrons and 92% of the atoms' spin on three O, it has 4 O at 1.81 to 2.00 Å, where Ge had 4 O at 1.73 to 1.79 Å, and lies 0.4 Å off the site. At a charge of +1, with three unpaired electrons and 93% of the atoms' spin on four O, it has 6 O at 1.93 to 2.32 Å, where Ge had 4 O at 1.73 to 1.79 Å, and lies 1.2 Å off the site, and one O atom has moved 0.7 Å towards the defect's site.", "With self-interaction taken out, the study in r²SCAN traps a hole 3.21 eV from the valence-band top, at a charge of −1. Methods can differ by half an eV or more on such a carrier, even on one structure.", "HSE06 often makes so wide a gap too narrow, by a few tenths of an eV or, in the widest, by over 2 eV, so levels may lie further from one edge or both than is given, and one just inside the true gap may be missed.", "The remaining notes are on the crystal's structure and ground state.", "The crystal lies 18 meV per atom above another structure of this formula, a measured one (COD 9010486) in space group Fd-3m."]}, "run_times": {"this_property": ["Our DFT code, r²SCAN single point (28 atoms, 36 k-points): 12 s on 4 vCPUs (AMD EPYC).", "Our DFT code, HSE06 single point (28 atoms, 16 k-points): 42 s on 16 vCPUs (AMD EPYC).", "Our DFT code, r²SCAN single point with band energies (28 atoms, 64 k-points, bands at 4 k-points): 22 s on 4 vCPUs (AMD EPYC).", "Our DFT code, r²SCAN DFPT Γ-point phonons, permittivity and Born charges with their ground state (28 atoms, 36 k-points, further k-points of its own for the field's response): 74 s on 16 vCPUs (AMD EPYC).", "pydefect, finite-size charge corrections, 38 runs: 2 to 4 s each on 4 vCPUs, summing to 88 s.", "Its runs, timed or not, include those on the perfect crystal, and the semilocal search for the defect's structures."]}}